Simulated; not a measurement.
{"material": "amorphous Si₅₉P₂₇Al₁₄ oxide", "nominal_atomic_percent": {"Al": 4.57, "O": 67.37, "P": 8.81, "Si": 19.25}, "how_its_cells_were_made": "The learned potential PET-MAD-S 1.6 cooled 6 melts of about 102 atoms (starting temperature 4300 to 4500 K) at 95 to 99 K/ps, with its pressure corrected to DFT's, to 45% of their starting temperature, and then to 300 K in a few ps. VASP, in r²SCAN+rVV10 without spin, then relaxed each glass's atoms and volume at 0 K. Springs kept the hot anions from pairing. So fast a quench leaves more disorder than a real glass has, and the composition may really crystallise or unmix.", "cell": "Number 1 of 6. One cell's values scatter about the glass's.", "atoms_in_the_cell": {"Al": 5, "O": 68, "P": 9, "Si": 19}, "structure": {"method": "A learned potential's quench, last relaxed in r²SCAN+rVV10 by our DFT code.", "cubic_cell_side_angstrom": 11.245, "positions_angstrom": {"Al": [[4.4, 10.52, 6.21], [6.91, 2.66, 8.44], [7.0, 11.13, 1.88], [1.8, 8.75, 5.34], [1.8, 10.33, 7.82]], "O": [[9.43, 8.61, 7.46], [1.38, 3.21, 2.2], [7.87, 10.02, 9.11], [3.42, 3.25, 6.0], [8.69, 5.82, 0.26], [2.04, 5.62, 8.05], [1.63, 1.87, 4.5], [0.77, 0.58, 11.06], [7.78, 6.26, 6.11], [0.15, 8.92, 5.86], [1.06, 0.54, 7.32], [3.02, 10.25, 9.09], [4.46, 5.25, 7.18], [0.85, 5.07, 5.93], [5.06, 0.09, 10.13], [7.44, 10.03, 0.6], [0.61, 9.13, 8.27], [9.94, 5.99, 4.57], [5.11, 10.44, 7.81], [4.15, 6.59, 9.33], [5.68, 6.95, 4.95], [0.04, 6.9, 7.36], [7.43, 5.47, 3.67], [9.76, 0.15, 7.85], [8.76, 8.1, 10.68], [6.63, 6.85, 10.48], [7.25, 1.02, 8.09], [9.63, 1.71, 10.32], [2.79, 9.76, 6.37], [8.58, 6.2, 8.97], [4.85, 5.83, 2.74], [7.81, 10.65, 6.19], [3.57, 4.0, 9.47], [3.98, 0.78, 5.55], [4.43, 7.17, 0.56], [1.08, 5.76, 3.41], [10.43, 4.16, 10.33], [10.91, 3.61, 4.18], [9.85, 10.42, 10.86], [11.22, 5.46, 1.16], [5.31, 0.18, 1.63], [7.64, 1.47, 1.54], [2.19, 7.14, 6.01], [10.3, 1.7, 5.89], [5.4, 4.36, 4.84], [1.89, 0.76, 2.33], [4.8, 4.53, 0.45], [5.04, 8.93, 9.87], [9.33, 3.61, 1.52], [8.99, 2.01, 3.64], [10.62, 8.44, 2.98], [8.7, 3.87, 5.47], [8.45, 3.41, 8.67], [3.98, 2.08, 0.13], [10.21, 1.08, 1.53], [5.94, 3.09, 7.07], [10.94, 2.57, 8.26], [7.46, 10.57, 3.61], [5.98, 3.0, 9.88], [3.12, 10.82, 0.44], [7.6, 8.48, 5.04], [2.55, 5.45, 1.38], [5.61, 9.93, 5.13], [3.56, 2.38, 3.37], [0.9, 9.82, 1.47], [1.33, 7.49, 1.64], [6.23, 7.97, 7.22], [1.84, 8.91, 3.61]], "P": [[8.21, 6.72, 10.26], [4.54, 10.23, 9.19], [0.73, 8.72, 2.54], [10.86, 8.51, 7.26], [6.77, 7.44, 5.98], [1.21, 5.96, 1.88], [2.03, 2.16, 2.97], [1.32, 6.22, 6.85], [7.13, 10.0, 4.98]], "Si": [[1.67, 11.16, 0.96], [9.81, 3.01, 9.34], [5.11, 7.38, 10.34], [9.71, 2.74, 4.85], [4.62, 3.35, 10.58], [3.62, 5.31, 8.53], [10.39, 0.64, 11.22], [8.41, 9.71, 10.62], [10.85, 1.23, 7.33], [4.44, 0.53, 0.37], [3.22, 2.02, 5.0], [5.83, 5.62, 3.99], [8.47, 5.37, 4.93], [4.2, 5.74, 1.28], [9.86, 4.7, 0.48], [9.01, 2.07, 2.02], [0.03, 5.11, 4.5], [8.17, 11.02, 7.85], [4.87, 3.94, 6.32]]}}, "density": {"method": "The volume that VASP's r²SCAN+rVV10 gave after the learned potential's quench.", "known_error": "It was 4% from the measured density (root mean square) in 45 oxide glasses and dense films.", "g_per_cm3": 2.38}, "thermal_conductivity": {"method": "Calculated by the harmonic theory of Allen and Feldman, in r²SCAN+rVV10 without spin, by our plane-wave PAW DFT code. That relaxed the cell's atoms again at its volume, to 0.003 eV/Å, and found its force constants by perturbation theory, at 500 eV and Γ. They were interpolated to 4×4×4 wavevectors, with the long-ranged forces of the Born charges. A mode's diffusivity sums its couplings to the others by the heat flux, and we gave that sum's delta function a Gaussian's standard deviation of 1.5 meV, which is four spacings of the lower half of the modes. The modes have Bose–Einstein statistics, and the structure is frozen at every temperature. Anharmonicity, the long free paths of sound waves, any electrons' heat and a film's interfaces are left out.", "known_error": "It usually reads low, and it failed its check on films. For about 55 bulk oxide glasses at room temperature, it gave a median 0.8 of the measured value, and 0.65 to 1.1 for eight in ten. About a quarter of those were measured as diffusivities, which we multiplied by our own heat capacities. For 19 oxide and nitride films the median was 0.8 too, but that range was 0.5 to 1.6, and it predicted the changes between one laboratory's films no better than assuming none. In–Zn and In–Ga–Zn oxides read 0.45 to 0.75, and no oxide of Hf or Zr could be checked. Other temperatures are nearly unchecked, and the cold values can be much lower still, as Si₃N₄'s was at 100 K.", "at_300_k_w_per_m_k": 0.89, "along_x_y_and_z_at_300_k_w_per_m_k": [0.813, 0.949, 0.907], "by_temperature_w_per_m_k": {"100 K": 0.454, "150 K": 0.623, "200 K": 0.741, "250 K": 0.826, "300 K": 0.89, "400 K": 0.979, "500 K": 1.04, "600 K": 1.07}}, "dielectric_response": {"method": "Perturbation theory in r²SCAN+rVV10 by our DFT code, on a shifted 2×2×2 mesh, with the ions' part from the harmonic modes at Γ. One soft mode can dominate that part in a cell.", "known_error": "These weren't themselves checked against measurements. In 356 oxide cells both constants were a median 2% above those of a method in VASP, whose static constant erred by about 25% against measured oxides. That one was 1.6 to 1.8 times too high for five of nine films with much La or Zr, and only 0.4 to 0.6 of the four highest measured constants, those of Nb₂O₅, SrTa₂O₆, LaLuO₃ and a bismuth borate.", "electronic_dielectric_constant": 2.24, "static_dielectric_constant": 4.21, "mean_born_charges_e": {"Al": 2.72, "O": -1.57, "P": 3.48, "Si": 3.26}}, "run_times": ["r²SCAN+rVV10 relaxation, perturbation theory with a field and Allen–Feldman sums in our DFT code (101 atoms): 456 s on 16 vCPUs (AMD EPYC)."]}